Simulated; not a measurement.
{"formula": "Li2FeSiO4", "space_group": "Pnma", "property": "relaxed structure and formation energy", "method": {"name": "r²SCAN+U (U = 2.5 eV on Fe)", "program": "dft", "known_error": "On oxides and halides with a U in our tests, it missed measured formation enthalpies by 0.03 eV per atom and volumes by 1% on average. Its competing phases and elements may have used any of our builds. Put on one zero, their energies agreed within 0.13 meV per atom in nine of ten, but about one magnetic run in fifty ended in another state."}, "notes": ["A learned potential took the relaxation's first steps, and DFT finished it. No distortion of lower symmetry was looked for, except any that an order of spins or orbitals brings, so the crystal may be unstable against one.", "The hull is built from a list of measured and predicted phases of these elements, in the same method. Most of those were relaxed by a learned potential and then loosely by DFT, which in a few left the potential's cell as it was.", "The energies of the metals with a U, and of O₂, F₂ and Cl₂, each have a shift that is fitted to measured formation enthalpies.", "A label such as O1 counts that element's sites, in the structure's order.", "The formation energy is relative to bcc Li, Fe's fitted energy, diamond Si and O₂'s fitted energy.", "Its gap is called direct or indirect in the zone of the magnetic cell, which is twice as large as the crystal's primitive cell and folds its bands.", "In our tests on oxides, the gap in r²SCAN with a U missed measured ones by 0.5 eV on average, and was about as often too wide as too narrow.", "r²SCAN+U can choose the wrong magnetic order, or give one to a crystal that really has none."], "caution": "Some of these results are doubtful; see the notes after them.", "values": {"formation_energy_eV_per_atom": -2.486, "energy_above_hull_meV_per_atom": 6, "band_gap_eV": 3.11, "gap_is_direct": true, "least_direct_gap_eV": 3.11, "density_g_per_cm3": 3.21, "volume_Å3_per_atom": 10.48, "magnetic_order": "antiferromagnetic", "kind_of_order_is_decided_in_this_method": true, "net_moment_μB_per_formula_unit": 0.0, "dimensions_of_bonding": 3, "is_polar": false, "nearest_neighbours_Å": {"Si–O": 1.63, "Li–O": 1.93, "Fe–O": 1.98}, "neighbours": {"Li": "4 O at 1.93 to 2.02 Å [LiO₄ tetrahedron, angles 94 to 114°]", "Fe": "4 O (2 at 1.98, 1 at 2.03 and 1 at 2.12 Å) [FeO₄, with angles of 90, 109, 111 and 134°]", "Si": "4 O (1 at 1.63 and 3 at 1.64 Å) [SiO₄ tetrahedron]", "O1": "1 Si at 1.64 Å, 2 Li at 1.93 Å and 1 Fe at 2.03 Å", "O2": "1 Si at 1.63 Å, 2 Li at 1.95 Å and 1 Fe at 2.12 Å", "O3": "1 Si at 1.64 Å, 2 Li at 1.94 and 2.02 Å and 1 Fe at 1.98 Å"}, "shortest_distances_of_other_pairs_Å": {"Li–Fe": 2.77, "Li–Si": 3.03, "Li–Li": 3.04, "Fe–Si": 3.04}, "lowest_mixture_of_other_formulas": [{"formula": "Li4FeSi2O7", "space_group": "Cc", "share_of_atoms": 0.875, "formation_energy_eV_per_atom": -2.613, "structure_is_from": "the Materials Project"}, {"formula": "Fe3O4", "space_group": "Imma", "share_of_atoms": 0.109, "formation_energy_eV_per_atom": -1.65, "structure_is_from": "the Materials Project"}, {"formula": "Fe", "share_of_atoms": 0.016}], "energy_above_that_mixture_meV_per_atom": -19}, "measured": ["Measured on Li2FeSiO4 (Pmn21): volume 10.44 Å³/atom (diffraction)."], "structure": {"cell": {"a": 10.585, "b": 6.304, "c": 5.025}, "sites": [["Li", "8d", 0.169, 0.0056, 0.2085], ["Fe", "4c", 0.4167, 0.25, 0.2978], ["Si", "4c", 0.0836, 0.25, 0.6955], ["O", "4c", 0.0912, 0.25, 0.3699], ["O", "4c", 0.435, 0.25, 0.7179], ["O", "8d", 0.1561, 0.0389, 0.8092]], "relaxed_in": "r²SCAN+U (U = 2.5 eV on Fe)", "before_relaxation": {"source": "a calculated one from the Materials Project", "space_group": "Pnma", "cell": {"a": 10.771, "b": 6.362, "c": 5.12}, "sites": [["Li", "8d", 0.1688, 0.0057, 0.2075], ["Fe", "4c", 0.4194, 0.25, 0.2994], ["Si", "4c", 0.0845, 0.25, 0.6956], ["O", "4c", 0.0909, 0.25, 0.3724], ["O", "4c", 0.4374, 0.25, 0.7143], ["O", "8d", 0.157, 0.0388, 0.8073]]}}, "notes_on_the_results": {"notes": ["Through its 4 O, Li shares an edge with 1 Fe, and corners with 4 Li (Li–O–Li 100 to 111°), 2 Fe and 4 Si. Through its 4 O, Fe shares edges with 2 Li, and corners with 4 Li and 4 Si. Through its 4 O, Si shares corners with 8 Li and 4 Fe.", "The crystal lies 6 meV per atom above another structure of this formula, one from the Materials Project in space group Pnma too but with its atoms arranged differently. That structure has a formation energy of −2.492 eV per atom and 10.3 Å³ per atom, and is listed with 32 atoms in its primitive cell. On its own mesh of k-points, that structure's gap is 3.0 eV in r²SCAN+U (a full calculation may find another magnetic order, and a gap that differs by about 1 eV).", "The lowest calculated mixture of competing phases rests on the fitted energy of Fe, with which that metal's compounds are usually off by 0.1 eV for each of its atoms, and seldom by over 0.3. Alloys and other metal-rich compounds of Fe are left out in r²SCAN+U, and one of them might lower the mixture.", "Occupations of the d shells' natural orbitals, out of 1 for each spin, with U = 2.5 eV on Fe: Fe, majority 1.00 × 2, 0.99 × 3 and minority 0.98, 0.12, 0.06 × 2, 0.04.", "The electrons with a U may settle in several states, and this is the lowest that a search found in this cell."]}, "run_times": {"relaxation_and_ground_state": ["The learned potential PET-OMat, first guess at the structure, which DFT may not use (32 atoms): 10 s on 4 vCPUs (AMD EPYC).", "r²SCAN+U single point, 8 runs (32 atoms): from 9 s (36 k-points, light settings) to 35 s (36 k-points, spin-polarised) on 4 vCPUs (AMD EPYC), summing to 3.5 min.", "r²SCAN+U single point, 15 runs (spin-polarised): from 9 s (64 atoms, 16 k-points, light settings) to 37 s (64 atoms, 60 k-points) on 16 vCPUs (AMD EPYC), summing to 3.9 min.", "r²SCAN+U search for the lowest filling of the orbitals, 2 runs (spin-polarised, light settings): 48 s (64 atoms, 4 k-points) and 96 s (32 atoms, 8 k-points) on 4 vCPUs (AMD EPYC).", "r²SCAN+U relaxation (32 atoms, 36 k-points, spin-polarised, 6 steps): 22 s on 16 vCPUs (AMD EPYC).", "r²SCAN+U single point with band energies, 2 runs (64 atoms, 60 k-points, spin-polarised): 37 s (bands at 5 k-points) and 80 s (bands at 58 k-points) on 16 vCPUs (AMD EPYC).", "Together these used 2.1 vCPU-hours."]}}